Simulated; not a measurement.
{"formula": "Ca4AsPO", "space_group": "I4mm", "property": "Pockels effect", "method": {"name": "r²SCAN perturbation theory for χ⁽²⁾, the Raman tensors, the Born charges and the vibrations at Γ, in a clamped cell at 0 K and at low optical frequency", "program": "The DFT code, with our own scripts for combining those by Veithen, Gonze and Ghosez's formula", "known_error": "In our tests on ten bulk crystals with gaps over 1.5 eV in r²SCAN, a main entry was typically 16% from the measured one and 0.6 to 1.3 times it, but three or four times off against films of AlN and GaN, and other entries were rougher."}, "notes": ["r is in Voigt's notation, with x, y and z along a, b and c. Symmetry gives the entries that aren't listed, and all change sign in the inverted crystal.", "Each largest value is over all polarisations of the light and directions of the field. The field's sense, which isn't given, is the one that makes r positive, and its parts' signs follow that.", "A field E changes the refractive index n by −n³rE/2.", "The remaining notes are on the crystal's structure and ground state.", "The gap in r²SCAN is typically 20 to 30% too narrow, by our tests."], "values": {"largest_r_pm_per_V": 1.39, "largest_n3r_pm_per_V": 25.0, "largest_n3r_over_the_permittivity_along_the_field_pm_per_V": 1.18, "of_the_largest_r": {"light_polarised": "at θ = 90° from z, at any φ", "field": "along c", "electrons_part_pm_per_V": 0.08, "ions_part_pm_per_V": 1.32, "clamped_permittivity_along_the_field": 21.2, "vibrations_that_give_most": [{"frequency_cm-1": 129, "part_pm_per_V": 1.2, "kinetic_energy": "51% on Ca and 48% on O"}, {"frequency_cm-1": 216, "part_pm_per_V": -0.34, "kinetic_energy": "94% on Ca"}, {"frequency_cm-1": 256, "part_pm_per_V": 0.33, "kinetic_energy": "82% on P and 15% on Ca"}]}, "r_pm_per_V": {"r13": 1.39, "r51": 0.2, "r33": -0.08}, "electrons_parts_pm_per_V": {"r13": 0.08, "r51": 0.08, "r33": -0.19}, "ions_parts_pm_per_V": {"r13": 1.32, "r51": 0.12, "r33": 0.11}, "refractive_indices_for_light_polarised": {"across c": 2.618, "along c": 2.53}}, "structure": {"cell": {"a": 4.508, "c": 15.245}, "sites": [["Ca", "2a", 0, 0, 0], ["Ca", "2a", 0, 0, 0.3455], ["Ca", "4b", 0, 0.5, 0.1679], ["As", "2a", 0, 0, 0.8071], ["P", "2a", 0, 0, 0.5342], ["O", "2a", 0, 0, 0.164]], "relaxed_in": "r²SCAN", "starting_structure": "a calculated one from the Alexandria database"}, "ground_state": {"method": "r²SCAN", "program": "dft", "energy_above_hull_meV_per_atom": 1, "magnetic_order": "none"}, "notes_on_the_results": {"notes": ["The electrons' response keeps r²SCAN's own gap, which is about 1.7 eV on its k-mesh, though a mesh can miss the band edges. The cell is clamped, as above its acoustic resonances, so the part that a piezoelectric strain adds is left out.", "The product n³r is largest for about the same light and field as r.", "The ratio of n³r to the clamped permittivity along the field is largest for about the same light and field as r."]}, "run_times": {"this_property": ["r²SCAN DFPT Raman tensors and χ⁽²⁾ with their ground state (7 atoms, 5×5×5 k-mesh, 12×12×12 k-mesh for the density and further k-points of its own for the field's response): 3.4 min on 16 vCPUs (Intel Xeon).", "r²SCAN DFPT Γ-point phonons, permittivity and Born charges with their ground state (7 atoms, 100 k-points, 600-point k-mesh for the density and further k-points of its own for the field's response): 45 s on 16 vCPUs (Intel Xeon).", "Together these used 66 vCPU-minutes."]}}